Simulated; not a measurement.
{"formula": "K4PtO4", "space_group": "I4/m", "property": "relaxed structure and formation energy", "method": {"name": "r²SCAN", "program": "our DFT code", "known_error": "On oxides and halides in our tests, it missed measured formation enthalpies by 0.07 eV per atom and volumes by 1% on average. Its competing phases and elements may have used any of our builds. Put on one zero, their energies agreed within 0.13 meV per atom in nine of ten, but about one magnetic run in fifty ended in another state."}, "notes": ["A learned potential took the relaxation's first steps, and DFT finished it. No distortion of lower symmetry was looked for, except any that an order of spins or orbitals brings, so the crystal may be unstable against one.", "In our tests the cohesive energies of 22 transition metals missed by 0.4 eV per atom on average, and a compound carries its elements' errors in proportion.", "The states at the Fermi level are averaged over about 0.1 eV.", "The formation energy is relative to bcc K, fcc Pt and O₂ molecules.", "Without a U, r²SCAN can turn an insulating oxide or halide with moments into a metal.", "The magnetic orders were compared without spin–orbit coupling, which is strong on Pt, and can change which is lowest.", "r²SCAN can give a metal moments that are too large, or that the real one lacks, and can choose the wrong order."], "caution": "Some of these results are doubtful; see the notes after them.", "values": {"formation_energy_eV_per_atom": -1.269, "energy_above_hull_meV_per_atom": 8, "cohesive_energy_eV_per_atom": 3.54, "band_gap_eV": 0.0, "states_at_fermi_level_per_eV_per_atom": 0.57, "unenhanced_sommerfeld_coefficient_mJ_per_K2_per_mol_of_atoms": 1.35, "density_g_per_cm3": 4.25, "volume_Å3_per_atom": 18.05, "magnetic_order": "ferromagnetic", "kind_of_order_is_decided_in_this_method": false, "net_moment_μB_per_formula_unit": 2.0, "formation_energy_with_spin_orbit_eV_per_atom": -1.282, "band_gap_with_spin_orbit_eV": 0.0, "states_at_fermi_level_with_spin_orbit_per_eV_per_atom": 0.4, "dimensions_of_bonding": 3, "is_polar": false, "nearest_neighbours_Å": {"Pt–O": 1.94, "K–O": 2.58}, "neighbours": {"K": "5 O at 2.58 to 2.93 Å", "Pt": "4 O at 1.94 Å [PtO₄ square]", "O": "1 Pt at 1.94 Å and 5 K at 2.58 to 2.93 Å"}, "shortest_distances_of_other_pairs_Å": {"K–K": 3.4, "K–Pt": 3.58}, "lowest_mixture_of_other_formulas": [{"formula": "K3PtO3", "space_group": "P2_1/c", "share_of_atoms": 0.778, "formation_energy_eV_per_atom": -1.25, "structure_is_by_analogy": true}, {"formula": "K2O2", "space_group": "Cmce", "share_of_atoms": 0.222, "formation_energy_eV_per_atom": -1.18, "structure_is_from": "the Materials Project"}], "energy_above_that_mixture_meV_per_atom": -35}, "structure": {"cell": {"a": 7.803, "c": 5.335}, "sites": [["K", "8h", 0.2054, 0.4108, 0], ["Pt", "2a", 0, 0, 0], ["O", "8h", 0.0763, 0.7628, 0]], "relaxed_in": "r²SCAN", "before_relaxation": {"source": "a calculated one from the Alexandria database", "space_group": "I4/m", "cell": {"a": 8.031, "c": 5.39}, "sites": [["K", "8h", 0.2051, 0.4011, 0], ["Pt", "2a", 0, 0, 0], ["O", "8h", 0.0733, 0.7654, 0]]}}, "notes_on_the_results": {"notes": ["The values with spin–orbit coupling rest on a further run, with no atom moved and the spins started along c. All the others leave it out. In our tests on six compounds, our DFT code and VASP differed by 0.01 eV per atom on average in the coupling's effect on the formation energy. The coupling's change in the states at the Fermi level is only rough, above all near a band's edge, since its tetrahedra aren't corrected for the bands' curvature.", "The hull is built from a list of measured and predicted phases of these elements, in the same method. Most of those were relaxed by a learned potential and then loosely by DFT, which in a few left the potential's cell as it was. Where a further search of such a phase's structure and magnetic order ended lower and lowers the hull, that result counts.", "The crystal lies 8 meV per atom above another structure of this formula, one built by analogy with a form of K₄IrO₄, in space group C2/m. That structure has a formation energy of −1.278 eV per atom and 18.7 Å³ per atom, and is listed with 9 atoms in its primitive cell. On its own mesh of k-points, that structure's gap is 0.3 eV in r²SCAN (a full calculation may find another magnetic order, and a gap that differs by about 1 eV).", "The relaxed crystal is itself among the listed phases, one from Alexandria.", "The magnetic order is undecided, since the lowest states are too close to rank with confidence.", "The Pt ions lie on a symmetry axis and, by a rough count from the net moment, may have their d level partly filled. Uniform strains that split it led to no clearly lower state, but no run started from a Jahn–Teller distortion that alternates from ion to ion. So r²SCAN could have missed a gap that needs such a distortion, or an order of the orbitals or charges.", "Spin–orbit coupling's change in the states at the Fermi level is so large that it may come from a sharp peak in the density of states, and is then unreliable."]}, "run_times": {"relaxation_and_ground_state": ["The learned potential PET-MAD, first guess at the structure, which DFT may not use (9 atoms): 14 s on 4 vCPUs (Intel Xeon).", "Our DFT code, r²SCAN single point, 7 runs (9 atoms): from 9 s (48 k-points, spin-polarised) to 22 s (320 k-points, spin-polarised, light settings) on 4 vCPUs (Intel Xeon), summing to 98 s.", "Our DFT code, r²SCAN single point, 7 runs (spin-polarised): from 5 s (9 atoms, 640 k-points) to 92 s (36 atoms, 128 k-points, light settings) on 16 vCPUs, summing to 3.1 min.", "Our DFT code, r²SCAN relaxation (9 atoms, 256 k-points, spin-polarised, 5 steps): 10 s on 16 vCPUs (Intel Xeon).", "Our DFT code, r²SCAN single point with band energies, 2 runs (9 atoms, 640 k-points, spin-polarised): 12 s (bands at 10 k-points) and 21 s (bands at 194 k-points) on 16 vCPUs (Intel Xeon).", "Our DFT code, r²SCAN single point with density of states (9 atoms, 6×6×6 k-mesh, 12×12×12 k-mesh for the density of states, spin-polarised): 13 s on 16 vCPUs (Intel Xeon).", "Our DFT code, r²SCAN+SOC single point with density of states (9 atoms, 6×6×6 k-mesh, 12×12×12 k-mesh for the density of states): 37 s on 16 vCPUs (Intel Xeon).", "Together these used 82 vCPU-minutes."]}}